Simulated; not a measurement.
{"formula": "Sc2WO6", "space_group": "P4_2/mnm", "property": "point defect", "of": {"defect": "O vacancy", "site": ["O", "4f", 0.2875, 0.2875, 0]}, "method": {"name": "r²SCAN supercell at one k-point, searched from several starting structures in PBEsol, corrected for its size, and set against HSE06's band edges", "program": "VASP 6.6.1, with our DFT code for the band edges and the permittivity, and pydefect 0.10.1 for the correction", "known_error": "Seven anion vacancies' levels were 0.6 eV from measured ones on average; formation energies were 0.5 eV off for Schottky and Frenkel pairs, nearly all in halides, and a like calculation of neutral oxygen vacancies was 0.8 eV off."}, "notes": ["In such a compound of W, HSE06's gap may be too wide as well as too narrow, and the levels' depths err with it. The edges' error also passes into the formation energies of charged states, and of those with a shallow or localised carrier.", "The remaining notes are on the crystal's structure and ground state.", "The gap in r²SCAN is typically 20 to 30% too narrow, by our tests.", "With spin–orbit coupling a gap in r²SCAN is usually too narrow, so it needn't be nearer the real one than the gap without."], "caution": "Some of these results are doubtful; see the notes after them.", "structure": {"cell": {"a": 4.755, "c": 9.333}, "sites": [["Sc", "4e", 0, 0, 0.3336], ["W", "2a", 0, 0, 0], ["O", "4f", 0.2875, 0.2875, 0], ["O", "8j", 0.3102, 0.3102, 0.347]], "relaxed_in": "r²SCAN", "starting_structure": "a calculated one from the Alexandria database"}, "values": {"host_band_gap_eV": 3.93, "stable_charges": [2, 1, 0], "further_charges_may_be_stable": true, "transition_levels": [{"charges": "+2/+1", "above_valence_band_eV": 3.03, "below_conduction_band_eV": 0.9, "kind": "electron localised at the defect"}, {"charges": "+1/0", "above_valence_band_eV": null, "below_conduction_band_eV": null}], "formation_energy_with_fermi_level_at_valence_band_top_eV": {"+2": -3.49, "+1": -0.46, "0": null}, "formation_energy_with_fermi_level_in_mid_gap_eV": 0.44, "growth_for_these_energies": {"favours_the_defect": "most", "chemical_potentials_from_elements_at_0_K_eV": {"O": -2.9}, "in_equilibrium_with": ["solid Sc₆WO₁₂ from Alexandria", "solid W₁₇O₄₇ from the Materials Project"]}, "opposite_growth": {"chemical_potentials_from_elements_at_0_K_eV": {"O": -1.1}, "in_equilibrium_with": ["O₂ gas at 1000 K and 1 bar"], "adds_to_formation_energy_eV": 1.8}, "unpaired_electrons": {"+2": 0, "+1": 1}, "capture_of_a_carrier": {"charge_before": 1, "captures": "hole", "zero_phonon_line_eV": 3.03, "relaxation_energy_eV": 0.84, "mean_phonon_energy_meV": 90, "huang_rhys_factor": 9.3, "classical_barrier_to_nonradiative_capture_eV": 1.44, "emission_peak_if_radiative_eV": 2.19, "emission_width_at_300_K_eV": 0.67}}, "ground_state": {"method": "r²SCAN", "program": "our DFT code", "energy_above_hull_meV_per_atom": 9, "magnetic_order": "none"}, "notes_on_the_results": {"notes": ["Charges from +2 to 0 were calculated, in a supercell of 72 atoms whose images lie 9.5 Å apart. There, at one mean-value k-point, away from Γ, VASP relaxed six defect structures with PBEsol, and then, with r²SCAN, the best at each charge that the defect held. A relaxation stops, often at its first step in the second functional, once it is predicted to gain under 4 meV more in the first or 8 meV in the second, and that gain is counted. One that runs out of steps may have up to 50 meV left. The size correction (after Kumagai and Oba) uses a static permittivity of 34. Of two sites it is on the one that is lowest at a charge of +2, by 0.29 eV in PBEsol. Its other charges were started only there, and on another site its levels may differ.", "Aligned by the mean electrostatic potential, HSE06's valence-band top lies 0.66 eV below r²SCAN's, and its conduction-band bottom 0.45 eV above r²SCAN's, whose gap is 2.81 eV with the supercell's settings. These values leave out spin–orbit coupling, which narrows the ground state's gap by 0.10 eV. Unless it is said below, a deep level stays put while those edges move, so its depth changes by that edge's shift.", "At the level (+2/+1) the electron is localised on a single W (one with 6 O neighbours). Its energy is taken from the orbital that it fills, in the distorted cell with that orbital empty, since r²SCAN would spread it out, and moves with the conduction-band bottom from r²SCAN to HSE06. The level (+1/0) isn't given: a further electron may well be held like the one before it, but this method can't show how deeply. It isn't known whether the defect can turn negative.", "At a charge of +2, its nearest W (at first 1.93 Å away) moves about 0.35 Å outwards, and its 2 nearest Sc (at first 2.11 Å away) move about 0.25 Å outwards. At a charge of +1 the defect has the localised electron. 67% of its orbital is on one W. The W's 6 bonds to O, of 1.90 to 1.94 Å, lengthen by between 0.00 and 0.09 Å.", "At a charge of +1 the defect can capture a hole from the valence-band top, which frees 3.03 eV. The atoms then move, by 1.0 amu^½ Å in mass-weighted distance, and give 0.84 eV to phonons, so the emission peaks at 2.19 eV. Of that relaxation, 0.30 eV is the correction for the cell's size, mostly for the ions' polarisation beyond it. The motion and its forces are only those within the cell. By the forces that set off that motion, the phonons' mean energy is 90 meV, and so the Huang–Rhys factor is 9.3. That makes the band 0.65 eV wide at half its height in the cold, and 0.67 eV at 300 K. The two states' parabolas cross 1.4 eV up, which is the classical barrier to capture without light. Any error in HSE06's gap passes into these energies. Stiff modes rule the phonons' mean energy, so the Huang–Rhys factor is a lower bound. The hole is taken from its band's edge, though by this method it first traps itself in this crystal, by 0.43 eV, which would lower the zero-phonon line by as much. In our tests in GaN, this method's emission peaks were 0.15 to 0.9 eV too low.", "By this method an electron also traps itself in the perfect crystal, by 0.53 eV, so no more than the rest of its depth binds it to the defect.", "These numbers aren't settled, and are only for information. With the Fermi level at the valence-band top, the formation energy came out at 3.44 eV or less at a charge of 0. A bound isn't a run's energy, but that of the next charge with a weakly bound carrier added.", "O₂ is taken as no richer than at 1000 K and 1 bar, and all else is at 0 K. With the Fermi level less than 1.74 eV above the valence-band top its energy is below zero, so it would form until it had pushed the Fermi level back.", "The remaining notes are on the crystal's structure and ground state.", "The crystal lies 9 meV per atom above another structure of this formula, one built by analogy with a form of Sc₂TeO₆, in space group P321."]}, "run_times": {"this_property": ["Our DFT code, r²SCAN single point (18 atoms, 75 k-points): 6 s on 4 vCPUs (AMD EPYC).", "Our DFT code, HSE06 single point with band energies (18 atoms, 75 k-points, bands at 3 k-points): 92 s on 16 vCPUs (AMD EPYC).", "Our DFT code, r²SCAN single point with band energies (18 atoms, 108 k-points, bands at 4 k-points): 9 s on 4 vCPUs (AMD EPYC).", "Our DFT code, r²SCAN DFPT Γ-point phonons, permittivity and Born charges with their ground state (18 atoms, 64 k-points, further k-points of its own for the field's response): 36 s on 16 vCPUs (AMD EPYC).", "pydefect, finite-size charge corrections, 9 runs: 2 to 4 s each on 4 vCPUs, summing to 21 s.", "Its runs, timed or not, include those on the perfect crystal, and any on an element, but not those behind its hull of competing phases."]}}